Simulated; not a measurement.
{"material": "amorphous SiO₂/largely crystalline HfO₂ with an oxide layer of 50% Mg and 50% V, at 3.6×10¹⁴ cations/cm²", "family": "thinner and thicker dipole layers between amorphous silica and largely crystalline hafnia", "design": {"dopant": "V", "codopant": "Mg", "share": 50, "cations": 4}, "added_cations_1e14_per_cm2": {"Mg": 1.81, "V": 1.81}, "method": "Learned potentials made this structure. NEP89 quenched the two films, and PET-MAD relaxed them, and then, with every mass set to 25 u, melted the middle of the stack at 5000 K, held it at 3200 K for 4.5 ps, cooled it to 1400 K in 9 ps and then to 100 K, and relaxed it. r²SCAN at 500 eV (PAW, Γ point, dipole correction) then relaxed it for up to 12 steps, towards 0.12 eV/Å. Atoms tagged 0 stayed where the potentials put them, and those tagged 2 moved as one body. The undoped stacks' and crystalline oxides' values were calculated beforehand in the DFT code, with the same PAW files. A threshold shift is the vacuum step of a blank, which is the same stack with a layer of HfO₂, less this stack's. The blank's layer has as many cations as this one. What HSE06 adds to the blank is taken from a blank with eight. No cell was tested for whether bonds still join the silica to the hafnia.", "check_against_measurements": "At this dose the method failed its check. With La, Al and Y, mean shifts from the blank were 0.165 V off, where predicting no shift gives 0.166, though the three came out in the measured order. From the stack with no layer, which wasn't the check's zero, they were 0.05 V off. The measured values were interpolated or scaled from other doses, and the other elements and quantities are unchecked at this one. Measured with Mg alone, in other stacks: −0.2 V (Ritzenthaler et al., ICICDT 2015) and −0.5 V (Sato et al., VLSI Symposium 2008), both at unknown doses. No measured shift was compared for V.", "limits": "There is no silicon channel, gate metal or fixed charge, and the layer was put at the interface by hand. The potentials have no explicit long-range electrostatics. PET-MAD's energies favour large dipoles more than r²SCAN's do, so it probably exaggerates differences between layers. The slab's free faces can set its gap. The melt's height is fixed by an assumed volume for each oxide, which the added thickness mostly repeats.", "note": "This is one small glass. Its step scatters from glass to glass by 0.6 to 1.2 V, depending on the layer, so only the mean of many is a prediction. A state's shares are as the DFT code divides it among the atoms, and another division would give other shares.", "zero_of_the_shifts": "The blank only adds HfO₂ to HfO₂, which should shift nothing, yet its vacuum step lies 0.21 ± 0.05 V from that of the stack with no layer, for an unknown cause. So the zero of these shifts is unsure by about that much, and those from the blank were mostly more negative than the measured ones. This layer's mean shift is negative from the blank and positive from the stack with no layer, so the calculation doesn't show which way it moves a threshold.", "threshold_shift_of_all_cells_V": {"mean": -0.188, "standard_error": 0.069, "cells": 125, "mean_from_the_stack_with_no_layer": 0.022}, "r2SCAN": {"vacuum_step_hafnia_less_silica_eV": -1.258, "slab_gap_eV": 2.599, "highest_filled_state_shares": {"O": 0.96, "Si": 0.0, "Hf": 0.04, "V": 0.0, "Mg": 0.0}, "lowest_empty_state_shares": {"O": 0.27, "Si": 0.0, "Hf": 0.04, "V": 0.69, "Mg": 0.0}, "threshold_shift_V": 0.086, "largest_force_left_eV_per_angstrom": 0.108, "dopants": {"Mg": {"effective_coordination_number": 4.45, "oxygen_bond_angstrom": 2.058, "share_of_its_oxygens_on_Si": 0.29, "share_of_its_oxygens_on_Hf": 0.43}, "V": {"effective_coordination_number": 3.81, "oxygen_bond_angstrom": 1.727, "share_of_its_oxygens_on_Si": 0.0, "share_of_its_oxygens_on_Hf": 0.75}}, "Si_O_Si_bridges": 44, "oxygens_on_one_Si": 8, "O_O_bonds": 0}, "structure_from_the_learned_potentials": {"cell_angstrom": [10.5, 10.5, 28.0], "elements": "O Si O Si O O O Si O O Si Si O O Si Si O Si O Si O O O O O O Si O O Si Si O Si O O O O O O O O O Si O Si Si Si Si O O O O O O O O Si Si O O O O Si Si O O Si O O O O Si O O Hf O Hf O O O O O O O Hf Hf O Hf O O O O O O O O O O O Hf O Hf O O O Hf Hf O Hf O Hf O O O O Hf O O O O O Hf Hf Hf O Hf O Hf O O O O O Hf Hf O Hf Hf Hf O Hf O Hf O V O Mg O Mg O V O O O O", "tags": "10011010111001110001011000111001110010000001100101111000100010110011111012112111111111122212211122222221211122212221212122211111222121122221112211111111111", "positions_angstrom": [[4.441, 0.176, 14.839], [8.084, 5.656, 6.761], [2.458, 1.23, 7.957], [2.96, 3.358, 11.536], [3.972, 6.055, 10.066], [4.621, 7.228, 5.666], [2.196, 4.874, 11.812], [8.967, 0.831, 7.346], [3.802, 7.036, 12.385], [5.802, 8.074, 10.834], [5.734, 4.173, 12.39], [7.81, 8.662, 6.963], [7.625, 8.585, 8.596], [8.37, 6.852, 10.727], [2.926, 6.267, 11.297], [6.591, 9.165, 9.842], [8.011, 5.58, 8.39], [2.859, 3.557, 5.928], [8.404, 7.239, 6.434], [9.236, 7.739, 11.789], [5.014, 1.647, 7.404], [8.309, 8.526, 12.885], [9.772, 8.99, 10.887], [6.356, 9.006, 6.331], [0.539, 3.223, 8.126], [4.599, 8.04, 8.13], [7.7, 3.049, 10.509], [8.769, 4.316, 10.26], [5.682, 7.943, 13.69], [5.016, 5.669, 6.08], [3.93, 6.607, 8.556], [7.281, 10.084, 11.029], [1.219, 7.409, 9.329], [6.064, 5.763, 12.273], [9.648, 1.973, 6.397], [4.716, 5.544, 7.658], [2.419, 2.929, 10.054], [10.43, 6.488, 9.114], [6.643, 5.344, 5.996], [5.637, 10.237, 8.919], [2.336, 6.854, 8.314], [2.965, 3.714, 7.54], [6.07, 1.26, 8.551], [8.762, 1.868, 10.64], [5.422, 7.258, 12.241], [10.417, 3.417, 6.607], [4.815, 8.59, 6.6], [7.875, 10.096, 12.588], [9.85, 0.458, 8.64], [0.532, 0.725, 10.898], [6.825, 0.149, 13.691], [2.735, 2.424, 12.766], [1.746, 7.235, 10.844], [3.967, 4.629, 5.333], [7.546, 1.38, 7.904], [0.984, 8.976, 9.205], [6.034, 0.228, 15.117], [3.644, 0.997, 6.815], [3.87, 9.921, 6.385], [9.304, 4.615, 6.376], [7.073, 3.404, 11.958], [1.226, 3.705, 5.625], [8.973, 5.817, 9.636], [9.916, 1.588, 11.746], [8.76, 9.914, 6.558], [3.258, 1.998, 5.569], [10.495, 10.07, 9.868], [6.434, 9.335, 15.949], [6.374, 2.458, 9.679], [8.73, 8.257, 19.029], [4.516, 3.803, 11.401], [2.073, 2.758, 8.492], [2.439, 7.408, 14.919], [3.265, 9.138, 20.845], [8.81, 6.161, 16.104], [1.472, 2.744, 18.952], [1.513, 8.024, 21.13], [6.863, 5.862, 15.37], [5.709, 10.451, 18.339], [1.946, 0.687, 14.985], [1.746, 7.884, 18.911], [8.586, 5.469, 17.898], [5.341, 3.642, 13.884], [4.662, 5.158, 18.728], [3.884, 9.86, 18.552], [3.254, 3.456, 18.214], [3.801, 3.131, 16.314], [10.264, 0.111, 22.233], [8.512, 4.208, 22.659], [5.011, 4.208, 22.667], [9.435, 4.919, 14.686], [8.515, 1.402, 22.608], [1.515, 9.462, 22.657], [4.891, 2.508, 18.986], [6.546, 3.861, 17.408], [2.76, 0.645, 17.502], [10.262, 9.138, 20.844], [8.512, 9.46, 22.659], [5.013, 6.651, 22.61], [3.264, 5.358, 22.235], [10.26, 1.361, 20.649], [3.265, 0.107, 22.236], [1.51, 6.652, 22.602], [8.416, 2.713, 19.011], [1.509, 1.404, 22.606], [10.063, 1.611, 18.561], [0.011, 8.374, 17.855], [9.172, 0.561, 12.773], [6.763, 0.109, 22.236], [3.266, 3.888, 20.844], [8.511, 2.772, 21.133], [1.014, 9.26, 16.24], [6.759, 3.889, 20.846], [3.265, 1.361, 20.653], [5.014, 9.459, 22.663], [0.145, 4.789, 13.203], [6.758, 6.612, 20.654], [4.283, 5.898, 15.865], [6.761, 9.14, 20.843], [3.811, 8.471, 16.985], [10.263, 6.61, 20.649], [8.512, 8.024, 21.133], [6.762, 5.357, 22.237], [3.449, 6.763, 18.475], [8.267, 0.43, 17.974], [7.383, 9.123, 17.833], [6.466, 7.146, 17.577], [5.603, 7.42, 15.604], [1.516, 4.21, 22.659], [3.264, 6.611, 20.652], [5.016, 1.402, 22.612], [4.803, 8.108, 19.159], [8.514, 6.649, 22.603], [5.432, 4.228, 15.756], [6.782, 5.51, 18.687], [10.264, 3.886, 20.844], [5.013, 8.021, 21.134], [1.515, 2.772, 21.132], [10.264, 5.358, 22.232], [10.176, 6.613, 12.496], [6.697, 1.852, 18.126], [2.391, 5.3, 17.49], [5.012, 2.771, 21.136], [6.762, 1.363, 20.652], [1.288, 0.477, 16.509], [6.391, 1.523, 16.075], [2.944, 9.327, 15.271], [10.384, 2.974, 12.435], [3.443, 1.901, 14.453], [0.164, 1.777, 16.645], [1.978, 6.069, 15.77], [8.837, 8.177, 16.548], [0.336, 10.289, 18.354], [0.428, 6.612, 16.469], [1.628, 4.887, 14.626]]}, "structure_after_r2SCAN": {"cell_angstrom": [10.5, 10.5, 28.0], "elements": "O Si O Si O O O Si O O Si Si O O Si Si O Si O Si O O O O O O Si O O Si Si O Si O O O O O O O O O Si O Si Si Si Si O O O O O O O O Si Si O O O O Si Si O O Si O O O O Si O O Hf O Hf O O O O O O O Hf Hf O Hf O O O O O O O O O O O Hf O Hf O O O Hf Hf O Hf O Hf O O O O Hf O O O O O Hf Hf Hf O Hf O Hf O O O O O Hf Hf O Hf Hf Hf O Hf O Hf O V O Mg O Mg O V O O O O", "tags": "10011010111001110001011000111001110010000001100101111000100010110011111012112111111111122212211122222221211122212221212122211111222121122221112211111111111", "positions_angstrom": [[4.565, 0.275, 14.698], [8.084, 5.656, 6.761], [2.458, 1.23, 7.957], [3.007, 3.396, 11.487], [3.988, 6.072, 10.061], [4.621, 7.228, 5.666], [2.224, 4.898, 11.766], [8.967, 0.831, 7.346], [3.804, 7.077, 12.358], [5.792, 8.106, 10.772], [5.754, 4.241, 12.303], [7.81, 8.662, 6.963], [7.625, 8.585, 8.596], [8.376, 6.834, 10.722], [2.935, 6.3, 11.277], [6.606, 9.181, 9.813], [8.011, 5.58, 8.39], [2.859, 3.557, 5.928], [8.404, 7.239, 6.434], [9.257, 7.727, 11.766], [5.014, 1.647, 7.404], [8.329, 8.521, 12.857], [9.776, 8.991, 10.869], [6.356, 9.006, 6.331], [0.539, 3.223, 8.126], [4.599, 8.04, 8.13], [7.737, 3.047, 10.492], [8.83, 4.289, 10.212], [5.66, 8.086, 13.581], [5.016, 5.669, 6.08], [3.93, 6.607, 8.556], [7.345, 10.08, 10.968], [1.218, 7.412, 9.32], [6.065, 5.834, 12.225], [9.648, 1.973, 6.397], [4.716, 5.544, 7.658], [2.421, 2.941, 10.041], [10.43, 6.488, 9.114], [6.643, 5.344, 5.996], [5.637, 10.237, 8.919], [2.336, 6.854, 8.314], [2.965, 3.714, 7.54], [6.07, 1.26, 8.551], [8.778, 1.855, 10.669], [5.415, 7.322, 12.178], [10.417, 3.417, 6.607], [4.815, 8.59, 6.6], [7.956, 10.098, 12.51], [9.85, 0.458, 8.64], [0.582, 0.727, 10.857], [6.897, 0.256, 13.525], [2.808, 2.482, 12.728], [1.751, 7.259, 10.832], [3.967, 4.629, 5.333], [7.546, 1.38, 7.904], [0.984, 8.976, 9.205], [6.151, 0.34, 14.962], [3.644, 0.997, 6.815], [3.87, 9.921, 6.385], [9.304, 4.615, 6.376], [7.11, 3.485, 11.916], [1.226, 3.705, 5.625], [8.986, 5.81, 9.628], [9.978, 1.578, 11.728], [8.76, 9.914, 6.558], [3.258, 1.998, 5.569], [10.506, 10.072, 9.856], [6.611, 9.464, 15.784], [6.401, 2.456, 9.678], [8.936, 8.389, 18.791], [4.555, 3.852, 11.303], [2.073, 2.758, 8.492], [2.506, 7.408, 14.778], [3.489, 9.268, 20.565], [8.876, 6.298, 15.926], [1.663, 2.838, 18.706], [1.736, 8.154, 20.85], [6.924, 5.983, 15.157], [5.853, 10.593, 18.127], [2.089, 0.724, 14.711], [2.038, 8.097, 18.608], [8.773, 5.585, 17.71], [5.335, 3.714, 13.785], [4.882, 5.278, 18.51], [4.036, 9.96, 18.3], [3.426, 3.597, 18.04], [3.939, 3.265, 16.155], [10.487, 0.241, 21.953], [8.736, 4.339, 22.379], [5.235, 4.338, 22.387], [9.491, 4.955, 14.605], [8.738, 1.533, 22.328], [1.739, 9.593, 22.377], [5.104, 2.657, 18.75], [6.747, 3.973, 17.177], [2.915, 0.703, 17.218], [10.486, 9.269, 20.564], [8.736, 9.591, 22.379], [5.236, 6.782, 22.33], [3.488, 5.488, 21.955], [10.484, 1.492, 20.369], [3.489, 0.238, 21.956], [1.734, 6.783, 22.322], [8.626, 2.846, 18.746], [1.733, 1.534, 22.326], [10.263, 1.735, 18.281], [0.203, 8.471, 17.601], [9.286, 0.509, 12.74], [6.987, 0.239, 21.956], [3.489, 4.019, 20.564], [8.735, 2.903, 20.853], [1.182, 9.312, 15.973], [6.983, 4.02, 20.566], [3.488, 1.492, 20.373], [5.237, 9.59, 22.383], [0.204, 4.781, 13.144], [6.981, 6.742, 20.374], [4.383, 6.053, 15.887], [6.984, 9.27, 20.563], [4.063, 8.586, 16.675], [10.486, 6.741, 20.369], [8.735, 8.154, 20.853], [6.985, 5.488, 21.957], [3.692, 6.873, 18.14], [8.435, 0.552, 17.729], [7.55, 9.257, 17.658], [6.697, 7.232, 17.364], [5.702, 7.594, 15.498], [1.74, 4.341, 22.379], [3.488, 6.742, 20.372], [5.24, 1.533, 22.332], [5.02, 8.238, 18.878], [8.738, 6.78, 22.323], [5.571, 4.399, 15.613], [6.983, 5.586, 18.506], [10.488, 4.017, 20.564], [5.237, 8.152, 20.854], [1.738, 2.903, 20.852], [10.488, 5.489, 21.952], [10.222, 6.622, 12.459], [6.883, 1.972, 17.896], [2.469, 5.392, 17.404], [5.236, 2.902, 20.856], [6.985, 1.494, 20.372], [1.436, 0.547, 16.233], [6.523, 1.647, 15.874], [3.072, 9.37, 14.963], [10.448, 2.958, 12.41], [3.62, 2.041, 14.39], [0.365, 1.898, 16.371], [2.054, 6.086, 15.648], [9.006, 8.32, 16.334], [0.482, 10.404, 18.052], [0.518, 6.669, 16.313], [1.699, 4.87, 14.539]]}, "run_times": ["melt and quench of 2 cells with the learned potential PET-MAD, 64 runs (155 atoms): 1,816 to 5,618 s each on 4 vCPUs (AMD EPYC, Intel Xeon).", "r²SCAN relaxation, 128 runs (155 atoms): 90 to 798 s each on 16 vCPUs (AMD EPYC, Intel Xeon).", "HSE06 single point, 4 runs (155 atoms): 434 to 780 s each on 16 vCPUs (AMD EPYC)."]}